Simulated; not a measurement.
{"formula": "TaRu3Al2", "space_group": "P4/mmm", "property": "optical response and colour of a metal", "method": {"name": "r²SCAN", "program": "dft", "known_error": "In our tests on 21 metals, its reflectance near 633 nm missed the measured one by 4 percentage points in the median, but by 19 to 28 in copper, TiN and AuAl₂, and in an earlier test by 38 in VN."}, "notes": ["The spectrum is that of independent particles, without local fields or spin–orbit coupling. The free electrons' damping isn't calculated, but taken as 0.1 eV. The transitions between bands are smeared by 0.1 eV, and their lifetimes, which would smooth peaks and dips, are left out.", "A reflectance is a flat surface's at normal incidence, and the colour is that of its mirror reflection in daylight. They and ε are means over polarisations. The film is free-standing and has that mean ε, and the sunlight is AM1.5G. The sphere is far smaller than the wavelength, and a value for a range is a mean over photon energy.", "The lowest plasmon is taken as the first energy at which ε₁ rises through zero with an ε₂ under 2, or under 5 if that zero is sharp. The strongest peak of energy loss can lie far higher. Over 8 eV ε₁ often grazes zero, so the plasmon can be many eV wide, and another zero could have counted. Its energy hasn't been tested against measurement."], "values": {"unscreened_plasma_energy_of_free_electrons_eV": 4.93, "least_unscreened_plasma_energy_over_polarisations_eV": 4.63, "polarisation_of_plasmon_and_onset": "none, as they are those of the mean ε", "lowest_plasmon_eV": 23.89, "interband_onset_eV": null, "reflectance_percent": {"450 nm": 49, "550 nm": 49, "633 nm": 47, "650 nm": 47}, "permittivity_at_633_nm": {"ε1": 16, "ε2": 18}, "interband_ε2": {"0.5 eV": 15, "0.75 eV": 6.9, "1 eV": 5.4, "1.25 eV": 7.0, "1.5 eV": 8.8, "2 eV": 18, "3 eV": 20, "5 eV": 12}, "colour_CIELAB": {"L*": 75, "a*": -2, "b*": -1, "C*": 2}, "sunlight_absorbed_by_an_opaque_piece_percent": 50, "daylight_through_a_10_nm_film_percent": 21, "width_of_hyperbolic_range_eV": 0.0, "absorption_of_a_small_sphere_in_water_um2_per_um3": {"400 to 700 nm": 8.6, "700 to 1350 nm": 6.9}, "mean_interband_ε2_from_800_to_2500_nm": 7.5}, "structure": {"cell": {"a": 3.072, "c": 9.01}, "sites": [["Ta", "1a", 0, 0, 0], ["Ru", "1d", 0.5, 0.5, 0.5], ["Ru", "2h", 0.5, 0.5, 0.1707], ["Al", "2g", 0, 0, 0.3439]], "relaxed_in": "r²SCAN", "starting_structure": "a calculated one from the Alexandria database"}, "ground_state": {"method": "r²SCAN", "program": "dft", "energy_above_hull_meV_per_atom": 52, "magnetic_order": "none"}, "notes_on_the_results": {"notes": ["The free electrons' plasma energy is 4.93 eV (5.1 across c and 4.6 along c). The mean ε₁ first rises through zero at 1.08 eV, but with an ε₂ of 8.1 that is too damped to count as a plasmon. The lowest zero that is sharp, or has little loss, is the plasmon at 23.89 eV.", "Up to 8 eV, the mean ε₂ of the transitions between bands has a local peak of 22 at 2.5 eV. It is already over 1 at 0.3 eV, the lowest energy that is looked at, so no onset is given. A clear window, in which it stays under 1 just above the plasmon, is looked for only where the plasmon lies under 5 eV.", "At 633 nm, depending on the polarisation, it reflects 48% across c and 45% along c, a contrast of 4 points by the unrounded values.", "Between 0.5 and 5 eV, a small sphere of it in water absorbs with its most prominent peak at 1.02 eV, where its cross-section for each volume is 14 μm² per μm³ and ε is −2.6 + 7.5i for the polarisation that absorbs most. By 5 eV that cross-section has risen further, to 46. The sphere's plasmon needs ε₁ near −3.5 and a small ε₂.", "From 3.85 eV to 4.34 eV, ε₁ is negative for one polarisation and positive for another, and that is the widest of several such stretches. But to count as hyperbolic it has to be larger in size than ε₂ in both, and no such range is 0.05 eV wide. Within that stretch it comes nearest at 4.12 eV, where ε is −1.9 + 14i across c and 3.7 + 16i along c."]}, "run_times": {"this_property": ["r²SCAN single point with independent-particle optics (6 atoms, 726 k-points, 363-point k-mesh for the optics, 81 bands, k·p interpolation between the k-points): 39 s on 4 vCPUs (AMD EPYC)."]}}